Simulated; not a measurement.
{"formula": "Ti2ZnN", "space_group": "P6_3/mmc", "property": "pair of antisites", "of": {"defect": "Ti and Zn on each other's sites", "charge": 0}, "method": {"name": "r²SCAN supercell, relaxed in a fixed cell", "program": "dft", "known_error": "It wasn't checked against measurement; in seven tests a larger cell changed it by up to 0.34 eV, and may change it by more where the two atoms aren't neighbours or leave their sites."}, "notes": ["Two nearby atoms of unlike elements, from among Ti and Zn, were exchanged in a supercell of 96 atoms that repeats every 10.4 Å, and all atoms were relaxed in the fixed cell."], "values": {"energy_to_exchange_two_nearby_atoms_eV": 2.94}, "structure": {"cell": {"a": 3.005, "c": 13.303}, "sites": [["Ti", "4f", "1/3", "2/3", 0.5845], ["Zn", "2c", "1/3", "2/3", 0.25], ["N", "2a", 0, 0, 0]], "relaxed_in": "r²SCAN", "starting_structure": "a calculated one from the Open Quantum Materials Database"}, "ground_state": {"method": "r²SCAN", "program": "dft", "energy_above_hull_meV_per_atom": 39, "magnetic_order": "none"}, "notes_on_the_results": {"notes": ["The pair is Ti–Zn (2.80 Å), whose exchange takes 2.94 eV.", "The mean distance to the atoms that were nearest to each site goes from 2.07 to 2.55 Å with Zn on Ti's site (3 N) and from 2.90 to 2.94 Å with Ti on Zn's site (7 Zn and 5 Ti, which end at 2.72 to 3.54 Å).", "The exchanged atoms' moments: Ti +0.9 μB, against +0.0 on its own site. Each is counted in a sphere whose size follows the atom's shortest bond, so part of a change can come from that. It has a moment of 1.69 μB.", "A learned potential (PET-OMat) gave DFT its first guess, and found no other low minimum by pushing the atoms around this pair, leaving aside any in which it goes back.", "The remaining notes are on the crystal's structure and ground state.", "The crystal lies 39 meV per atom above another structure of this formula, one from the Materials Project in space group Cmcm."]}, "run_times": {"this_property": ["The learned potential PET-OMat, relaxations of a supercell with an antisite pair (96 atoms, 1 defect position): 50 s on 16 vCPUs (AMD EPYC).", "r²SCAN relaxation in a fixed cell, 3 runs (96 atoms, 18 k-points): from 2.1 min (5 steps) to 4.6 min (spin-polarised, 6 steps) on 16 vCPUs (AMD EPYC), summing to 8.9 min.", "r²SCAN single point (96 atoms, 18 k-points, spin-polarised): 3.0 min on 16 vCPUs (AMD EPYC).", "r²SCAN single point, 2 runs (8 atoms): 8 s (216 k-points) and 17 s (2,160 k-points) on 4 vCPUs (AMD EPYC).", "r²SCAN single point (96 atoms, 180 k-points, spin-polarised): 11 min on 32 vCPUs (AMD EPYC).", "Together these used 9.3 vCPU-hours.", "Its runs, timed or not, include those on the perfect crystal."]}}